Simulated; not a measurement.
{"formula": "C", "crystal": "diamond", "space_group": "Fd-3m", "property": "how much a point defect lowers the lattice thermal conductivity", "of": {"defect": "Te on C's site", "site": "8a (0.125, 0.125, 0.125)", "charge": 2, "unpaired_electrons": 0, "guest's_distance_from_that_site_in_r²SCAN_Å": 0.0, "masses_amu": {"Te": 127.6, "C": 12.0}, "1e20_per_cm3_as_percent_of_the_atoms": 0.056}, "series": ["Defects on C's site in diamond, at a charge of +2, as scatterers of heat", "Te on C's site in diamond, at each charge, as a scatterer of heat", "Te on C's site in different crystals, at a charge of +2, as a scatterer of heat"], "method": {"programs": "VASP 6.6.1 for the forces, phono3py 4.13 for three-phonon scattering and the Boltzmann equation, FourPhonon 1.3 for four-phonon scattering, and our own scripts for the sum over the three lowest branches, isotope scattering (by Tamura's formula), relaxations, force constants and T-matrix", "steps": ["The defect's spin and starting structure were taken from a separate search of ours in VASP, among several structures. By that search's energies in r²SCAN, set against HSE06's band edges, this is its stable charge for Fermi levels from 0 to 3.11 eV above the valence-band top, in a gap of 5.3 eV.", "It was relaxed in r²SCAN in supercells of 64 and 216 sites, and from r²SCAN's structure in HSE06 and in PBEsol in 64, each at that method's own lattice constants, in a uniform background charge. Since one k-point can distort a defect in the small supercell, r²SCAN relaxed it there with 4 symmetric ones, and the force that one alone then leaves was taken out of the other two methods' relaxations. Its distances and stretching constants are given for the large supercell in r²SCAN, and for the small one in the other two.", "In each of those, force constants were calculated for the guest and its first neighbours, and for any far-moved or spin-bearing atoms and their neighbours, by moves of ±0.02 Å, with symmetry used for equivalent atoms. In r²SCAN's small supercell that was done for the nearest 17 atoms, out to about the second neighbours, and every method takes the outer ones' part from there. HSE06 and PBEsol take the change from the small supercell to the large one from r²SCAN. Further out, to about 7 Å, the change in the force constants comes from the defect's strain and the pure crystal's third-order constants.", "Each phonon's rate of scattering is the T-matrix's, which holds to all orders for one defect in an endless crystal (after Mingo and others, 2010). It's averaged over the defect's orientations, multiplied by the concentration, and added to the phonon's other rates. A rate that is given for a frequency is a weighted mean over the phonons within about 12% of it, each scaled to it as the fourth power (or within about 20% and as the square, for the pure crystal's). So near a sharp resonance it can be far from the rate at that very frequency. Mass and bonds interfere, so their separate parts don't add up to the whole. A resonance here is a frequency at which one scattering channel's phase shift rises through an odd multiple of π/2, where that channel scatters as strongly as it can. It may be sharp or very broad, and is counted only if the shift goes on by at least 0.1π before it falls back. The shifts are found with the crystal's spectrum smoothed over about 0.2% of its highest frequency, so a resonance that needs a sharper feature of that spectrum, such as a flat band's edge, isn't counted. In 200 tests on coarser grids of frequencies and wavevectors, 96% gave the same result within 3%. In the others the lowest resonance moved by up to 60%, or was found on only one grid.", "The pure crystal was relaxed in each method, at 0 K and with no thermal expansion. HSE06's was relaxed in r²SCAN with the hybrid's change in the forces and stress added, as found in a supercell of 64 atoms.", "Its harmonic force constants come from moving each atom by ±0.02 Å, in r²SCAN in a supercell of 216 atoms. HSE06's and PBEsol's are those, plus the method's own difference from r²SCAN in 64 atoms. Each supercell has one k-point, away from Γ, and a cutoff of 420 eV.", "Its third- and fourth-order constants were fitted to the forces in small, randomly shaken supercells, in r²SCAN and in PBEsol. HSE06 has no fit of its own. It takes r²SCAN's, with the third order multiplied by 1.06, the ratio of the two methods' cubic forces in one shaken supercell.", "The conductivity is the lattice's alone, with three-phonon, four-phonon and natural isotope scattering, and is a mean over directions unless one is named. Relaxation times were summed over a mesh of 29,791 wavevectors, except in the three lowest branches, which our own script summed over 6,000 distinct ones that crowd towards Γ. There the three- and four-phonon rates are interpolated, with the three-phonon ones near Γ calculated on meshes two and four times as fine. For longer waves than were calculated, both are taken to fall as the square of the frequency. What the full solution of the Boltzmann equation adds to the relaxation times' result was taken from a mesh of 9,261 wavevectors, and the tunnelling between branches was added."], "known_error": "This method missed our pass mark against measurements at 300 K. For 11 impurities that give few free carriers, r²SCAN's added thermal resistivity is typically off by a factor of 1.6, either way, where the mark was 1.5. The worst three are off by 2.5 to 3, and the conductivity itself typically by 22%. Of 21 pairs of their samples that differ clearly, 15 are in the right order. A twelfth impurity gave no result. It's much worse for dopants that give free carriers. For five in Si, 3C-SiC and GaN, the measured added resistivity is typically four times r²SCAN's, and can be far more, probably because the carriers' own scattering is left out. So these values aren't those of a crystal with that many free carriers. The change in the force constants is cut off beyond the nearest atoms, in every method alike. Against r²SCAN's own forces for a frozen sound wave, on ten dopants, that put the bonds' part of the scattering off by about 10% in the middle of the acoustic band, and by a typical factor of 1.5 (2.7 at worst) at the lowest frequencies tested, either way. Against published calculations of 12 defects, r²SCAN's added resistivity is within 40% for nine. For three shallow dopants it's about two to four times smaller than theirs, which we haven't explained."}, "results": {"r²SCAN": {"mean_conductivity_at_300_K_without_free_carriers_W_per_m_K": {"pure": 2250, "1e17 per cm³": 2220, "1e18 per cm³": 2040, "1e19 per cm³": 1360, "1e20 per cm³": 444, "1e21 per cm³": 104}, "defects_per_cm3_that_lower_it_by": {"a tenth": 1.1e+18, "half": 1.7e+19}, "with_1e20_defects_per_cm3": {"fall_at_300_K_percent": 80, "added_thermal_resistivity_at_300_K_m_K_per_kW": 1.8, "conductivity_at_300_K_with_part_of_the_scattering_W_per_m_K": {"the change of mass alone": 508, "the change of the bonds alone": 852}, "other_conductivities_W_per_m_K": {"at 200 K": {"pure": 4770, "with_defects": 553}, "at 400 K": {"pure": 1540, "with_defects": 428}, "at 600 K": {"pure": 964, "with_defects": 393}, "with boundaries that limit free paths to 20 nm, at 300 K": {"pure": 77.9, "with_defects": 61.8}, "with boundaries that limit free paths to 100 nm, at 300 K": {"pure": 314, "with_defects": 163}, "with boundaries that limit free paths to 1000 nm, at 300 K": {"pure": 1220, "with_defects": 289}}, "below_which_half_of_the_heat_is_carried_by_relaxation_times_at_300_K": {"frequency_THz": {"pure": 14}, "free_path_nm": {"pure": 500}}, "mean_scattering_rates_of_phonons_at_300_K_per_ns": {"4 THz": {"by_the_defects": 9.5, "by_their_mass_alone": 7.7, "by_their_bonds_alone": 0.19, "in_the_pure_crystal": 4.3}, "6 THz": {"by_the_defects": 500, "by_their_mass_alone": 170, "by_their_bonds_alone": 1.0, "in_the_pure_crystal": 8.7}, "8 THz": {"by_the_defects": 310, "by_their_mass_alone": 810, "by_their_bonds_alone": 3.7, "in_the_pure_crystal": 13}, "12 THz": {"by_the_defects": 77, "by_their_mass_alone": 98, "by_their_bonds_alone": 29, "in_the_pure_crystal": 19}, "16 THz": {"by_the_defects": 110, "by_their_mass_alone": 59, "by_their_bonds_alone": 160, "in_the_pure_crystal": 21}, "24 THz": {"by_the_defects": 110, "by_their_mass_alone": 76, "by_their_bonds_alone": 96, "in_the_pure_crystal": 40}}}, "lowest_resonance": {"frequency_THz": 6.7}, "the_guest's_neighbours": [{"to": "4 C", "distance_Å": 1.87, "stretching_constant_eV_per_Å2": 33.2}], "C's_neighbours_in_the_pure_crystal": [{"to": "4 C", "distance_Å": 1.54, "stretching_constant_eV_per_Å2": 13.8}], "principal_stiffnesses_against_moving_that_atom_alone_eV_per_Å2": {"Te": [60.1, 60.1, 60.1], "C in the pure crystal": [46.2, 46.2, 46.2]}}, "HSE06": {"mean_conductivity_at_300_K_without_free_carriers_W_per_m_K": {"pure": 2510, "1e17 per cm³": 2470, "1e18 per cm³": 2260, "1e19 per cm³": 1490, "1e20 per cm³": 481, "1e21 per cm³": 112}, "defects_per_cm3_that_lower_it_by": {"a tenth": 9.7e+17, "half": 1.6e+19}, "with_1e20_defects_per_cm3": {"fall_at_300_K_percent": 81, "added_thermal_resistivity_at_300_K_m_K_per_kW": 1.7, "conductivity_at_300_K_with_part_of_the_scattering_W_per_m_K": {"the change of mass alone": 539, "the change of the bonds alone": 962}, "other_conductivities_W_per_m_K": {"at 200 K": {"pure": 5440, "with_defects": 599}, "at 400 K": {"pure": 1700, "with_defects": 465}, "at 600 K": {"pure": 1060, "with_defects": 430}, "with boundaries that limit free paths to 20 nm, at 300 K": {"pure": 79.3, "with_defects": 63.4}, "with boundaries that limit free paths to 100 nm, at 300 K": {"pure": 323, "with_defects": 169}, "with boundaries that limit free paths to 1000 nm, at 300 K": {"pure": 1300, "with_defects": 305}}, "below_which_half_of_the_heat_is_carried_by_relaxation_times_at_300_K": {"frequency_THz": {"pure": 14}, "free_path_nm": {"pure": 580}}, "mean_scattering_rates_of_phonons_at_300_K_per_ns": {"4 THz": {"by_the_defects": 9.0, "by_their_mass_alone": 7.1, "by_their_bonds_alone": 0.19, "in_the_pure_crystal": 3.3}, "6 THz": {"by_the_defects": 480, "by_their_mass_alone": 140, "by_their_bonds_alone": 1.0, "in_the_pure_crystal": 6.9}, "8 THz": {"by_the_defects": 310, "by_their_mass_alone": 890, "by_their_bonds_alone": 3.7, "in_the_pure_crystal": 11}, "12 THz": {"by_the_defects": 76, "by_their_mass_alone": 100, "by_their_bonds_alone": 29, "in_the_pure_crystal": 17}, "16 THz": {"by_the_defects": 110, "by_their_mass_alone": 60, "by_their_bonds_alone": 160, "in_the_pure_crystal": 19}, "24 THz": {"by_the_defects": 110, "by_their_mass_alone": 75, "by_their_bonds_alone": 96, "in_the_pure_crystal": 38}}}, "lowest_resonance": {"frequency_THz": 6.7}, "the_guest's_neighbours": [{"to": "4 C", "distance_Å": 1.86, "stretching_constant_eV_per_Å2": 35.9}], "C's_neighbours_in_the_pure_crystal": [{"to": "4 C", "distance_Å": 1.53, "stretching_constant_eV_per_Å2": 15.6}], "principal_stiffnesses_against_moving_that_atom_alone_eV_per_Å2": {"Te": [61.3, 61.3, 61.3], "C in the pure crystal": [48.9, 48.9, 48.9]}}, "PBEsol": {"mean_conductivity_at_300_K_without_free_carriers_W_per_m_K": {"pure": 2220, "1e17 per cm³": 2190, "1e18 per cm³": 2010, "1e19 per cm³": 1360, "1e20 per cm³": 450, "1e21 per cm³": 104}, "defects_per_cm3_that_lower_it_by": {"a tenth": 1.1e+18, "half": 1.8e+19}, "with_1e20_defects_per_cm3": {"fall_at_300_K_percent": 80, "added_thermal_resistivity_at_300_K_m_K_per_kW": 1.8, "conductivity_at_300_K_with_part_of_the_scattering_W_per_m_K": {"the change of mass alone": 507, "the change of the bonds alone": 847}, "other_conductivities_W_per_m_K": {"at 200 K": {"pure": 4770, "with_defects": 558}, "at 400 K": {"pure": 1510, "with_defects": 433}, "at 600 K": {"pure": 934, "with_defects": 393}, "with boundaries that limit free paths to 20 nm, at 300 K": {"pure": 79.5, "with_defects": 63.5}, "with boundaries that limit free paths to 100 nm, at 300 K": {"pure": 319, "with_defects": 167}, "with boundaries that limit free paths to 1000 nm, at 300 K": {"pure": 1210, "with_defects": 297}}, "below_which_half_of_the_heat_is_carried_by_relaxation_times_at_300_K": {"frequency_THz": {"pure": 14}, "free_path_nm": {"pure": 490}}, "mean_scattering_rates_of_phonons_at_300_K_per_ns": {"4 THz": {"by_the_defects": 11, "by_their_mass_alone": 8.4, "by_their_bonds_alone": 0.22, "in_the_pure_crystal": 4.1}, "6 THz": {"by_the_defects": 780, "by_their_mass_alone": 210, "by_their_bonds_alone": 1.2, "in_the_pure_crystal": 8.2}, "8 THz": {"by_the_defects": 210, "by_their_mass_alone": 690, "by_their_bonds_alone": 4.5, "in_the_pure_crystal": 13}, "12 THz": {"by_the_defects": 73, "by_their_mass_alone": 92, "by_their_bonds_alone": 39, "in_the_pure_crystal": 19}, "16 THz": {"by_the_defects": 120, "by_their_mass_alone": 58, "by_their_bonds_alone": 170, "in_the_pure_crystal": 22}, "24 THz": {"by_the_defects": 100, "by_their_mass_alone": 80, "by_their_bonds_alone": 84, "in_the_pure_crystal": 42}}}, "lowest_resonance": {"frequency_THz": 6.5}, "the_guest's_neighbours": [{"to": "4 C", "distance_Å": 1.87, "stretching_constant_eV_per_Å2": 33.4}], "C's_neighbours_in_the_pure_crystal": [{"to": "4 C", "distance_Å": 1.54, "stretching_constant_eV_per_Å2": 14.2}], "principal_stiffnesses_against_moving_that_atom_alone_eV_per_Å2": {"Te": [57.0, 57.0, 57.0], "C in the pure crystal": [45.1, 45.1, 45.1]}}}, "agreement": "At 300 K, 1e20 of these defects per cm³ lower the mean conductivity by 80% in r²SCAN, 81% in HSE06 and 80% in PBEsol. So the methods agree closely on the added resistivity, whose largest value is 1.08 times the smallest. Beside that of the C that it replaces, the guest's mean stiffness is 30% higher in r²SCAN, 25% higher in HSE06 and 26% higher in PBEsol. In every method the change of mass alone scatters more than that of the bonds. The lowest resonance is at 6.7 THz in r²SCAN, 6.7 THz in HSE06 and 6.5 THz in PBEsol.", "structure": {"host": {"cell_in_Å": {"r²SCAN": {"a": 3.561}, "HSE06": {"a": 3.543}, "PBEsol": {"a": 3.555}}, "sites_in_r²SCAN": [["C", "8a", 0.125, 0.125, 0.125]], "origin_choice": 2, "starting_structure": "a measured one from the Crystallography Open Database"}, "the_guest's_place_in_r²SCAN_as_fractions_of_the_cell": [0.125, 0.125, 0.125], "nearby_atoms_in_r²SCAN_in_Å_from_the_guest_with_x_along_a_and_y_in_the_plane_of_a_and_b": [["Te", 0.0, 0.0, 0.0], ["C", 1.08, -1.08, 1.08], ["C", 1.08, 1.08, -1.08], ["C", -1.08, 1.08, 1.08], ["C", -1.08, -1.08, -1.08], ["C", -0.01, 1.85, 1.85], ["C", -0.01, -1.85, -1.85], ["C", -1.84, -1.85, -0.01], ["C", -1.85, 0.01, 1.85], ["C", 1.85, 1.84, -0.01], ["C", 1.85, 0.01, -1.85], ["C", 0.01, 1.84, -1.85], ["C", -1.84, -0.01, -1.85], ["C", -1.85, 1.85, 0.01], ["C", 0.01, -1.85, 1.84], ["C", 1.85, -1.85, 0.01], ["C", 1.85, -0.01, 1.84]]}, "notes": {"on all the methods": ["These values are for this defect alone, spread at random, with no clusters or precipitates. The higher concentrations may be far more than the crystal can dissolve.", "A charged defect comes with free carriers or with other defects that balance its charge, and their own scattering is left out, as is any heat that carriers conduct. For a shallow dopant, the free carriers can scatter more than the dopant does.", "Spin–orbit coupling is left out.", "In r²SCAN, the added resistivity at 1e20 per cm³ changes by 1.1% without the finest mesh of wavevectors, by relaxation times, and by 1.4% if the second neighbours' own force constants come from the strain alone.", "In the small supercell, one k-point leaves a force of up to 0.23 eV/Å in r²SCAN on the structure that was relaxed with several. So the defect feels its periodic images strongly there, and the other methods' differences from r²SCAN are less sure.", "The pure crystal's own force constants and scattering rates were calculated once beforehand, in 65 core-hours, which the runs below leave out.", "VASP prints its BRMIX warning once in a charged cell's first, rough run, since that starts from neutral atoms' density. That one is harmless."]}, "run_times": ["r²SCAN relaxation in VASP (64 atoms): 114 s on 32 vCPUs (AMD EPYC).", "r²SCAN relaxation in VASP, 2 runs (64 to 216 atoms): 34 to 555 s each on 16 vCPUs (AMD EPYC, Intel Xeon).", "r²SCAN force constants in VASP, 2 runs (64 to 216 atoms): 310 to 1,279 s each on 16 vCPUs (AMD EPYC, Intel Xeon).", "the change in the force constants, and the supercell's stability, 4 runs: 2 s each on 4 vCPUs (AMD EPYC, Intel Xeon).", "the T-matrix, and the Boltzmann equation in phono3py, 3 runs: 269 to 573 s each on 16 vCPUs (AMD EPYC).", "the scattering's phase shifts, for any resonances, 3 runs: 89 to 102 s each on 16 vCPUs (Intel Xeon).", "HSE06 relaxation in VASP (64 atoms): 159 s on 16 vCPUs (AMD EPYC).", "HSE06 force constants in VASP (64 atoms): 322 s on 16 vCPUs (Intel Xeon).", "PBEsol relaxation in VASP (64 atoms): 45 s on 16 vCPUs (AMD EPYC).", "PBEsol force constants in VASP (64 atoms): 95 s on 16 vCPUs (AMD EPYC)."]}